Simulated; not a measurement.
{"formula": "Rb4AuSb", "space_group": "C2/c", "property": "Mössbauer parameters", "of": {"nucleus": "121Sb"}, "method": {"name": "r²SCAN", "program": "dft", "known_error": "In our tests its isomer shifts missed 16 measured ones by 0.5 mm/s on average, and its quadrupole couplings missed 83 measured ones of various elements, three of them Sb's, by 10% in the median."}, "notes": ["The parameters are for atoms at rest. Velocities are for the γ ray of 37.13 keV. The coupling is eQVzz, for the ground level's tabulated quadrupole moment Q of −543 mb (Stone, IAEA, INDC(NDS)-0833, 2021).", "The isomer shift is against InSb, from the density at the nucleus by a straight line that is fitted to the measured shifts of 16 sites. In our tests that line put InSb itself at +0.47 mm/s, and not at zero. How well it ranks similar crystals hasn't been tested.", "Spin–orbit coupling is left out, which can move the gradients at and beside Au and Sb. In our tests it moved some heavy elements' by next to nothing, and Bi's in Bi₂Se₃ by over half.", "The remaining notes are on the crystal's structure and ground state.", "In an intermetallic compound, boride, carbide or silicide of a transition metal, the gap in r²SCAN can be too wide as well as too narrow."], "caution": "The crystal's structure or ground state is in some doubt; see the notes after the results.", "structure": {"cell": {"a": 10.336, "b": 16.279, "c": 6.735, "beta": 109.66}, "sites": [["Rb", "8f", 0.1239, 0.1741, 0.0732], ["Rb", "8f", 0.1873, 0.4344, 0.3409], ["Au", "4e", 0, -0.0015, 0.25], ["Sb", "4e", 0, 0.6403, 0.25]], "relaxed_in": "r²SCAN", "starting_structure": "a calculated one from the Alexandria database"}, "values": {"sites": {"Sb": {"isomer_shift_mm_per_s": 0.6, "quadrupole_coupling_mm_per_s": -2.53, "Vzz_1e21_V_per_m2": 5.78, "asymmetry": 0.35, "Vzz_axis": "at 74° to its shortest bond (to Rb)"}}}, "ground_state": {"method": "r²SCAN", "program": "dft", "energy_above_hull_meV_per_atom": 30, "magnetic_order": "none"}, "notes_on_the_results": {"notes": ["By Löwdin's projections, Sb's valence shell holds 1.80 s and 4.67 p electrons, of which the p orbital along the axis of Vzz holds 1.55 electrons, and the two across it 1.56 each on average. These counts move charge from anions to cations, so they compare only between sites with like neighbours, and to about 0.03 electron. In our tests an imbalance of under 0.2 electron followed the gradient poorly. In a few test crystals an s electron was worth about −19 mm/s of shift, and a p electron +1.", "The remaining notes are on the crystal's structure and ground state.", "The crystal's relaxation moved far from the starting structure."]}, "run_times": {"this_property": ["r²SCAN single point with electric field gradients (12 atoms, 80 k-points): 38 s on 4 vCPUs (Intel Xeon).", "r²SCAN single point (12 atoms, 80 k-points): 53 s on 4 vCPUs (Intel Xeon).", "Together these used 6.1 vCPU-minutes."]}}